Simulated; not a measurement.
{"formula": "Co6Ga5Ge", "space_group": "Cmmm", "property": "Bader charges", "method": {"name": "r²SCAN, with Bader's analysis of the density", "program": "our DFT code", "known_error": "In our tests on over 100 crystals, our DFT code's and VASP's mean charges of an element differed by 0.01 e in the median, and by about 0.3 e at most, in perchlorates, where our DFT code's match a calculation with all the electrons."}, "notes": ["A Bader charge is not an oxidation state: in a salt it's usually smaller, and in an alloy it also counts how the atoms share the space.", "Our own script averages the atoms' charges, and gives any maximum of the density on a bond between two like atoms of a non-metal or metalloid to those atoms.", "Electrons between the atoms, as in an electride, count as an atom's unless the density has a maximum there.", "The remaining notes are on the crystal's structure and ground state.", "r²SCAN puts the magnetic metals Cr, Fe and Co too low in energy beside many of their compounds, so one that has been made can seem unstable, most of all where that element is among its competing phases.", "r²SCAN can give a metal moments that are too large, or that the real one lacks, and can choose the wrong order."], "caution": "The crystal's structure or ground state is in some doubt; see the notes after the results.", "values": {"mean_charges_e": {"Co": -0.3, "Ga": 0.35, "Ge": 0.04}, "mean_basin_volumes_Å3": {"Co": 11.7, "Ga": 11.4, "Ge": 12.8}}, "structure": {"cell": {"a": 4.02, "b": 12.071, "c": 5.783}, "sites": [["Co", "4k", 0, 0, 0.2574], ["Co", "8n", 0, 0.3363, 0.2515], ["Ga", "2b", 0.5, 0, 0], ["Ga", "4i", 0, 0.1667, 0], ["Ga", "4j", 0, 0.1702, 0.5], ["Ge", "2c", 0.5, 0, 0.5]], "relaxed_in": "r²SCAN", "starting_structure": "a calculated one from the Alexandria database"}, "ground_state": {"method": "r²SCAN", "program": "our DFT code", "energy_above_hull_meV_per_atom": 24, "magnetic_order": "antiferromagnetic"}, "notes_on_the_results": {"notes": ["The remaining notes are on the crystal's structure and ground state.", "In its magnetic order, a distortion strains the crystal by up to 1.7%, which is averaged out in the structure that is given."]}, "run_times": {"this_property": ["Our DFT code, r²SCAN single point with Bader charges (24 atoms, 288 k-points, spin-polarised): 2.2 min on 16 vCPUs (AMD EPYC)."]}}